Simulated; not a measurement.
{"formula": "Ti2FeCoRh2Al2", "space_group": "P-4m2", "property": "relaxed structure and formation energy", "method": {"name": "r²SCAN", "program": "dft", "known_error": "On magnetic metals in our tests, it missed measured formation enthalpies by 0.08 eV per atom and volumes by 2% on average. Its competing phases and elements may have used any of our builds. Put on one zero, their energies agreed within 0.13 meV per atom in nine of ten, but about one magnetic run in fifty ended in another state."}, "notes": ["A learned potential took the relaxation's first steps, and DFT finished it. No distortion of lower symmetry was looked for, except any that an order of spins or orbitals brings, so the crystal may be unstable against one.", "The hull is built from a list of measured and predicted phases of these elements, in the same method. Most of those were relaxed by a learned potential and then loosely by DFT, which in a few left the potential's cell as it was.", "In our tests the cohesive energies of 22 transition metals missed by 0.4 eV per atom on average, and a compound carries its elements' errors in proportion.", "The states at the Fermi level are averaged over about 0.1 eV.", "A label such as Rh1 counts that element's sites, in the structure's order.", "Our list of phases has no other structure of this formula, so none was compared.", "r²SCAN puts the magnetic metals Cr, Fe and Co too low in energy beside many of their compounds, so one that has been made can seem unstable, most of all where that element is among its competing phases. In our tests, the formation energies of CoSb, Co₂P, Zr₂Co, HfCo₂, FeGe, FeSi and Cr₃Si lay about 0.1 to 0.2 eV per atom above measured ones, but those of Pt's alloys with Cr or Fe (CrPt₃, FePt, FePt₃ and Fe₃Pt) lay about as far below.", "r²SCAN can give a metal moments that are too large, or that the real one lacks, and can choose the wrong order."], "values": {"formation_energy_eV_per_atom": -0.787, "energy_above_hull_meV_per_atom": 0, "cohesive_energy_eV_per_atom": 5.39, "band_gap_eV": 0.0, "states_at_fermi_level_per_eV_per_atom": 0.17, "unenhanced_sommerfeld_coefficient_mJ_per_K2_per_mol_of_atoms": 0.4, "density_g_per_cm3": 7.43, "volume_Å3_per_atom": 13.15, "magnetic_order": "antiferromagnetic", "kind_of_order_is_decided_in_this_method": true, "net_moment_μB_per_formula_unit": 0.0, "dimensions_of_bonding": 3, "is_polar": false, "nearest_neighbours_Å": {"Co–Al": 2.57, "Rh–Al": 2.57, "Ti–Fe": 2.57, "Ti–Rh": 2.57}, "neighbours": {"Ti": "2 Fe at 2.57 Å, 4 Rh (2 at 2.57 and 2 at 2.58 Å), 2 Co at 2.58 Å and 6 Al (5 at 2.97 and 1 at 2.98 Å)", "Fe": "4 Ti at 2.57 Å, 4 Al at 2.58 Å and 6 Rh (4 at 2.97 and 2 at 2.98 Å)", "Co": "4 Al at 2.57 Å, 4 Ti at 2.58 Å and 6 Rh (4 at 2.97 and 2 at 2.98 Å)", "Rh1": "4 Ti at 2.57 Å, 4 Al at 2.58 Å, 4 Fe at 2.97 Å and 2 Co at 2.98 Å", "Rh2": "4 Al at 2.57 Å, 4 Ti at 2.58 Å, 4 Co at 2.97 Å and 2 Fe at 2.98 Å", "Al": "2 Co at 2.57 Å, 4 Rh (2 at 2.57 and 2 at 2.58 Å), 2 Fe at 2.58 Å and 6 Ti (5 at 2.97 and 1 at 2.98 Å)"}, "lowest_mixture_of_other_formulas": [{"formula": "TiFeRhAl", "space_group": "F-43m", "share_of_atoms": 0.5, "formation_energy_eV_per_atom": -0.727, "structure_is_from": "Alexandria"}, {"formula": "Co2TiAl", "space_group": "Fm-3m", "share_of_atoms": 0.25, "formation_energy_eV_per_atom": -0.604, "structure_is_from": "the Materials Project"}, {"formula": "Rh2TiAl", "space_group": "I4/mmm", "share_of_atoms": 0.25, "formation_energy_eV_per_atom": -1.077, "structure_is_from": "OQMD"}], "energy_above_that_mixture_meV_per_atom": -3}, "structure": {"cell": {"a": 4.204, "c": 5.951}, "sites": [["Ti", "2g", 0, 0.5, 0.2481], ["Fe", "1a", 0, 0, 0], ["Co", "1c", 0.5, 0.5, 0.5], ["Rh", "1b", 0.5, 0.5, 0], ["Rh", "1d", 0, 0, 0.5], ["Al", "2g", 0, 0.5, 0.7492]], "relaxed_in": "r²SCAN", "before_relaxation": {"source": "a calculated one from the Open Quantum Materials Database", "space_group": "P-4m2", "cell": {"a": 4.218, "c": 5.97}, "sites": [["Ti", "2g", 0, 0.5, 0.249], ["Fe", "1a", 0, 0, 0], ["Co", "1c", 0.5, 0.5, 0.5], ["Rh", "1b", 0.5, 0.5, 0], ["Rh", "1d", 0, 0, 0.5], ["Al", "2g", 0, 0.5, 0.7499]]}}, "notes_on_the_results": {"notes": ["The formation energy is relative to ω-Ti (lower in r²SCAN than its usual form), ferromagnetic bcc Fe, ferromagnetic fcc Co (lower in r²SCAN than its usual form), fcc Rh and fcc Al.", "Its electrons could fill whole bands, but these overlap the next by at least 0.84 eV."]}, "run_times": {"relaxation_and_ground_state": ["The learned potential PET-OMat, first guess at the structure, which DFT may not use (8 atoms): 18 s on 4 vCPUs (AMD EPYC).", "r²SCAN single point, 4 runs (8 atoms, spin-polarised): from 60 s (96 k-points) to 5.5 min (512 k-points, light settings) on 4 vCPUs (AMD EPYC), summing to 13 min.", "r²SCAN relaxation, 4 runs (spin-polarised): from 14 s (8 atoms, 392 k-points, 5 steps) to 36 s (16 atoms, 432 k-points, 4 steps) on 16 vCPUs (AMD EPYC), summing to 87 s.", "r²SCAN single point, 9 runs (8 atoms): from 13 s (400 k-points, light settings) to 51 s (810 k-points, spin-polarised) on 4 vCPUs (AMD EPYC), summing to 4.6 min.", "r²SCAN single point, 11 runs (spin-polarised): from 18 s (16 atoms, 200 k-points, light settings) to 51 s (16 atoms, 250 k-points, light settings) on 16 vCPUs (AMD EPYC), summing to 5.7 min.", "r²SCAN single point with band energies (16 atoms, 432 k-points, bands at 123 k-points, spin-polarised): 48 s on 16 vCPUs (AMD EPYC).", "Together these used 3.3 vCPU-hours."]}}